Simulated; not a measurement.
{"formula": "BaAgS5", "space_group": "C2/c", "property": "plasma frequency and Fermi velocity", "method": {"name": "r²SCAN+rVV10", "program": "The DFT code and BoltzTraP2 26.3.1", "known_error": "In our tests on 28 metals, its plasma frequencies missed the measured ones by 13% in the median and were mostly too high, most of all in the magnets Fe and FeSn, at 1.7 and 2.6 times the measured."}, "notes": ["BoltzTraP2 interpolated the bands from 10176 irreducible k-points. The sums over the Fermi surface are at 300 K, without spin–orbit coupling. The plasma frequency is Drude's, unscreened. All electrons are taken to have one mean free path λ, which isn't calculated. Correlations that make electrons heavier are left out.", "The remaining notes are on the crystal's structure and ground state.", "r²SCAN+rVV10 puts Cu's and Ag's filled d levels too high, so such a compound's gap is typically 0.6 to 1.1 eV too narrow, and can close."], "caution": "Some of these results are doubtful; see the notes after them.", "values": {"plasma_frequency_eV": 1.02, "rms_fermi_velocity_1e5_m_per_s": 2.72, "resistivity_times_mean_free_path_1e-16_ohm_m2": 142, "lowest_plasma_frequency_eV": 0.4, "highest_plasma_frequency_eV": 1.6, "resistivity_times_mean_free_path_along_best_axis_1e-16_ohm_m2": 62.7, "resistivity_times_mean_free_path_along_worst_axis_1e-16_ohm_m2": 584}, "structure": {"cell": {"a": 8.508, "b": 7.474, "c": 11.29, "beta": 109.5}, "sites": [["Ag", "4c", 0.25, 0.25, 0], ["Ba", "4e", 0, 0.15, 0.25], ["S", "4e", 0, 0.674, 0.25], ["S", "8f", 0.1104, 0.4793, 0.6524], ["S", "8f", 0.1282, 0.022, 0.5378]], "relaxed_in": "r²SCAN+rVV10", "starting_structure": "a calculated one from the Alexandria database"}, "ground_state": {"method": "r²SCAN+rVV10", "program": "dft", "energy_above_hull_meV_per_atom": 113, "magnetic_order": "none"}, "notes_on_the_results": {"notes": ["The plasma frequency is 1.60 eV at 10° from the normal to the ab plane, 0.61 at 10° from a and 0.40 along b, with a root mean square of 1.02. On their own k-mesh, these sums have 0.13 states per eV and atom at the Fermi level.", "The resistivity times λ is 62.7 × 10⁻¹⁶ Ω m² at 13° from the normal to the ab plane, 286 at 13° from a and 584 along b, with a harmonic mean of 142.", "In this method it has few carriers, whose number rests on a slight overlap of the bands, so these figures are only rough."]}, "run_times": {"this_property": ["r²SCAN+rVV10 single point with band energies, 19 runs (14 atoms, 147 k-points): from 8 s (bands at 70 k-points) to 65 s (bands at 1,454 k-points) on 16 vCPUs, summing to 12 min.", "BoltzTraP2, band interpolation and Boltzmann transport, 4 runs (14 atoms): from 2 s (2 bands, 70 irreducible k-points) to 6 s (3 bands, 1,248 irreducible k-points) on 4 vCPUs (AMD EPYC), summing to 12 s.", "BoltzTraP2, band interpolation and Boltzmann transport, 2 runs (14 atoms, 3 bands): 26 s (3,655 irreducible k-points) and 4.7 min (10,176 irreducible k-points) on 32 vCPUs.", "Together these used 5.9 vCPU-hours."]}}